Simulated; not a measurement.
{"formula": "Ni3O4", "space_group": "Cmmm", "property": "band gap and magnetic moments under pressure", "method": {"name": "r²SCAN+U (U = 2.4 eV on Ni), from cells of slightly less and more volume with the shape and atoms relaxed, at 0 K", "program": "dft", "known_error": "In our tests of r²SCAN on nine mostly stiff crystals without moments, the gap's dE/d ln V was on average 1.0 eV from the measured one and its dE/dP 7 meV per GPa, though a soft crystal's error per GPa can be many times that, and those tests say nothing of a magnet's slopes."}, "notes": ["The remaining notes are on the crystal's structure and ground state.", "In our tests on oxides of divalent Mn or Ni, the gap in r²SCAN with a U was mostly too narrow, by up to 1.8 eV.", "r²SCAN+U can choose the wrong magnetic order, or give one to a crystal that really has none."], "caution": "Some of these results are doubtful; see the notes after them.", "structure": {"cell": {"a": 5.942, "b": 8.202, "c": 2.847}, "sites": [["Ni", "2a", 0, 0, 0], ["Ni", "4f", 0.25, 0.25, 0.5], ["O", "4h", 0.2067, 0, 0.5], ["O", "4i", 0, 0.227, 0]], "relaxed_in": "r²SCAN+U (U = 2.4 eV on Ni)", "starting_structure": "a calculated one from the Materials Project"}, "values": {"gap_slope_with_pressure_meV_per_GPa": null, "gap_slope_with_log_volume_eV": null, "least_direct_gap_slope_with_log_volume_eV": 2.76, "log_moment_slope_with_log_volume": 0.1, "hydrostatic_bulk_modulus_GPa": 163}, "ground_state": {"method": "r²SCAN+U", "program": "dft", "energy_above_hull_meV_per_atom": 10, "band_gap_eV": 1.21, "magnetic_order": "antiferromagnetic"}, "notes_on_the_results": {"notes": ["With 2% less and more volume (steps of 0.02 in ln V), and the shape and atoms relaxed, in the same magnetic order, the pressure changes by +3.39 and −3.12 GPa, which is a bulk modulus of 163 GPa. Each 1% of volume changes a by 0.45%, b by 0.32% and c by 0.23%.", "The r²SCAN+U gap changes by −56 meV when squeezed and by +47 meV when stretched. Those make no single slope. The squeezed side alone gives a dE/d ln V of 2.82 eV and the stretched side 2.33, and neither counts as a result.", "The least direct gap changes by −57 meV when squeezed and by +53 meV when stretched, so its dE/d ln V is 2.76 eV and its dE/dP is −16.9 meV per GPa.", "The integral of the spin density's size, which is 0.53 μB per atom, changes by −0.20% when squeezed and by +0.19% when stretched, so d ln m/d ln V is 0.10."]}, "run_times": {"this_property": ["r²SCAN+U relaxation in a fixed cell, 6 runs (14 atoms, 300 k-points, spin-polarised): from 21 s (2 steps) to 75 s (3 steps) on 16 vCPUs, summing to 4.8 min.", "r²SCAN+U single point with band energies, 3 runs (14 atoms, 300 k-points, bands at 56 k-points, spin-polarised): 15 to 23 s each on 16 vCPUs (AMD EPYC), summing to 58 s.", "Together these used 93 vCPU-minutes."]}}